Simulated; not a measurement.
{"formula": "CsMo(SO4)2", "space_group": "P-3", "property": "magnetic ground state among collinear orders", "method": {"name": "r²SCAN+U (U = 2.7 eV on Mo)", "program": "dft", "known_error": "On oxides and halides with a U in our tests, it told rightly whether a magnet has a net moment or is an antiferromagnet in 158 of 184, missed measured ordered moments by 0.3 μB on average, and gave an order to 10 of 11 that really have none. Its competing phases and elements may have used any of our builds. Put on one zero, their energies agreed within 0.13 meV per atom in nine of ten, but about one magnetic run in fifty ended in another state."}, "notes": ["The moments are spins alone, and a site's is that within a sphere whose radius is about 0.4 of its atom's shortest bond. That holds only a third to three quarters of a 4d or 5d ion's spin.", "The gap in r²SCAN+U may be too narrow, but a U on Mo or W can also open a gap in a crystal that is really a metal."], "caution": "Some of these results are doubtful; see the notes after them.", "values": {"magnetic_order": "ferromagnetic", "kind_of_order_is_decided_in_this_method": false, "net_moment_μB_per_formula_unit": 3.0, "magnetisation_T": 0.18, "site_moments_μB": {"Mo": 1.8}, "list_of_orders": [{"order": "spins opposed in none of the Mo–Mo pairs at 4.97 Å and all at 8.94 Å", "energy_meV_per_magnetic_atom": 0.0}, {"order": "parallel spins", "energy_meV_per_magnetic_atom": 0}, {"order": "spins opposed in 2/3 of the Mo–Mo pairs at 4.97 Å and all at 8.94 Å", "energy_meV_per_magnetic_atom": 1.5}, {"order": "spins opposed in 2/3 of the Mo–Mo pairs at 4.97 Å and none at 8.94 Å", "energy_meV_per_magnetic_atom": 1.5}]}, "structure": {"cell": {"a": 4.967, "c": 8.938}, "sites": [["Cs", "1a", 0, 0, 0], ["Mo", "1b", 0, 0, 0.5], ["S", "2d", "1/3", "2/3", 0.3014], ["O", "2d", "1/3", "2/3", 0.139], ["O", "6g", 0.0683, 0.3701, 0.3576]], "relaxed_in": "r²SCAN+U (U = 2.7 eV on Mo)", "starting_structure": "a calculated one from the Alexandria database"}, "ground_state": {"method": "r²SCAN+U", "program": "dft", "energy_above_hull_meV_per_atom": 0}, "notes_on_the_results": {"notes": ["By their coarse meshes of k-points, the list's energies can be several meV off.", "The magnetic order is undecided, since the lowest states are too close to rank with confidence. One of them has opposed spins and no net moment, and the values are for another.", "This is the lowest state found from six collinear starts. The list's distances and energies, per Mo, are from rougher runs with fewer k-points, on the structure relaxed from parallel spins. With the full k-points, and relaxed only where that promised a gain, the best other state lies within 0.1 meV per Mo of it. The list leaves out further states, from +1.5 up."]}}